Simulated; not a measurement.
{"formula": "Tl2BaMoBr8", "space_group": "P2/m", "property": "relaxed structure and formation energy", "method": {"name": "r²SCAN+U+rVV10 (U = 2.7 eV on Mo)", "program": "our DFT code", "known_error": "On oxides and halides with a U in our tests, it missed measured formation enthalpies by 0.03 eV per atom and volumes by 2% on average. Its competing phases and elements may have used any of our builds. Put on one zero, their energies agreed within 0.13 meV per atom in nine of ten, but about one magnetic run in fifty ended in another state."}, "notes": ["The values with spin–orbit coupling rest on a further run, with no atom moved and the spins started along c. All the others leave it out. In our tests on six compounds, our DFT code and VASP differed by 0.01 eV per atom on average in the coupling's effect on the formation energy.", "The hull is built from a list of measured and predicted phases of these elements, in the same method. Most of those were relaxed by a learned potential and then loosely by DFT, which in a few left the potential's cell as it was.", "The energies of the metals with a U, and of O₂, F₂ and Cl₂, each have a shift that is fitted to measured formation enthalpies.", "The states at the Fermi level are averaged over about 0.1 eV.", "A label such as Br1 counts that element's sites, in the structure's order.", "Our list of phases has no other structure of this formula, so none was compared.", "r²SCAN+U+rVV10 can choose the wrong magnetic order, or give one to a crystal that really has none."], "caution": "Some of these results are doubtful; see the notes after them.", "values": {"formation_energy_eV_per_atom": -1.188, "energy_above_hull_meV_per_atom": 94, "band_gap_eV": 0.0, "states_at_fermi_level_per_eV_per_atom": 0.27, "unenhanced_sommerfeld_coefficient_mJ_per_K2_per_mol_of_atoms": 0.63, "density_g_per_cm3": 5.23, "volume_Å3_per_atom": 33.88, "magnetic_order": "ferromagnetic", "kind_of_order_is_decided_in_this_method": true, "net_moment_μB_per_formula_unit": 2.0, "formation_energy_with_spin_orbit_eV_per_atom": -1.16, "band_gap_with_spin_orbit_eV": 0.0, "states_at_fermi_level_with_spin_orbit_per_eV_per_atom": 0.27, "dimensions_of_bonding": 2, "is_polar": false, "nearest_neighbours_Å": {"Mo–Br": 2.57, "Tl–Br": 3.11, "Ba–Br": 3.24}, "neighbours": {"Tl": "6 Br (2 at 3.11, 2 at 3.15 and 2 at 3.21 Å) [TlBr₆ octahedron, angles 70 to 102°]", "Ba": "8 Br (2 at 3.24, 4 at 3.27 and 2 at 4.07 Å)", "Mo": "6 Br (2 at 2.57 and 4 at 2.63 Å) [MoBr₆ octahedron]", "Br1": "2 Tl at 3.11 Å and 2 Ba at 3.24 and 4.07 Å", "Br2": "1 Mo at 2.57 Å and 2 Tl at 3.15 Å", "Br3": "1 Mo at 2.63 Å, 1 Tl at 3.21 Å and 1 Ba at 3.27 Å"}, "lowest_mixture_of_other_formulas": [{"formula": "Tl2Br3", "space_group": "C2/c", "share_of_atoms": 0.417, "formation_energy_eV_per_atom": -0.826, "structure_is_from": "the Materials Project"}, {"formula": "MoBr3", "space_group": "R-3", "share_of_atoms": 0.333, "formation_energy_eV_per_atom": -0.895, "structure_is_by_analogy": true}, {"formula": "BaBr2", "space_group": "Pnma", "share_of_atoms": 0.25, "formation_energy_eV_per_atom": -2.556, "structure_is_from": "the Materials Project"}], "energy_above_that_mixture_meV_per_atom": 94}, "structure": {"cell": {"a": 6.264, "b": 9.073, "c": 7.801, "beta": 113.5}, "sites": [["Tl", "2i", 0, 0.2616, 0], ["Ba", "1g", 0.5, 0, 0.5], ["Mo", "1h", 0.5, 0.5, 0.5], ["Br", "2m", -0.0522, 0, 0.2382], ["Br", "2n", 0.0575, 0.5, 0.3091], ["Br", "4o", 0.4607, 0.2962, 0.7253]], "relaxed_in": "r²SCAN+U+rVV10 (U = 2.7 eV on Mo)", "before_relaxation": {"source": "a calculated one from the Alexandria database", "space_group": "P2/m", "cell": {"a": 6.922, "b": 9.124, "c": 7.577, "beta": 92.52}, "sites": [["Tl", "2i", 0, 0.2625, 0], ["Ba", "1g", 0.5, 0, 0.5], ["Mo", "1h", 0.5, 0.5, 0.5], ["Br", "2m", 0.1168, 0, 0.2467], ["Br", "2n", 0.1774, 0.5, 0.3384], ["Br", "4o", 0.3805, 0.2997, 0.7146]]}}, "notes_on_the_results": {"notes": ["DFT reaches this structure both by itself and after a learned potential has taken the relaxation's first steps. No distortion of lower symmetry was looked for, except any that an order of spins or orbitals brings, so the crystal may be unstable against one.", "The crystal's relaxation moved far from the starting structure.", "Through its 6 Br, Tl shares edges with 2 Tl, 2 Ba and 2 Mo, and corners with 2 Ba. Through its 8 Br, Ba shares edges with 4 Tl, 2 Ba and 2 Mo, and corners with 4 Tl. Through its 6 Br, Mo shares edges with 4 Tl and 2 Ba.", "The strongest bonds, judged by their lengths, form layers, and the shortest contact between those is Br–Br at 3.33 Å.", "The formation energy is relative to hcp Tl, bcc Ba, Mo's fitted energy and solid Br₂.", "Occupations of the d shells' natural orbitals, out of 1 for each spin, with U = 2.7 eV on Mo: Mo, majority 0.99, 0.95, 0.93, 0.42, 0.40 and minority 0.32, 0.31, 0.11 × 2, 0.09.", "The electrons with a U may settle in several states, and this is the lowest that a search found in this cell.", "Its Fermi level lies about 0.5 eV below a gap of about 2.0 eV, with 1 hole between them for every 12 atoms.", "The crystal comes out as a metal with its U, which suits insulators: a U favours moments, and an order of charges or orbitals that would open a gap can be missed."]}, "run_times": {"relaxation_and_ground_state": ["The learned potential PET-MAD, first guess at the structure, which DFT may not use (12 atoms): 16 s on 4 vCPUs (AMD EPYC).", "Our DFT code, r²SCAN+U+rVV10 single point, 18 runs (12 atoms): from 6 s (12 k-points, spin-polarised, light settings) to 27 s (24 k-points, spin-polarised) on 4 vCPUs (AMD EPYC), summing to 3.7 min.", "Our DFT code, r²SCAN+U+rVV10 single point, 21 runs (spin-polarised, light settings): from 7 s (12 atoms, 72 k-points) to 20 s (48 atoms, 24 k-points) on 16 vCPUs (AMD EPYC), summing to 3.9 min.", "Our DFT code, r²SCAN+U+rVV10 search for the lowest filling of the orbitals, 3 runs (12 atoms, spin-polarised, light settings): from 14 s (6 k-points) to 1.8 min (8 k-points) on 4 vCPUs (AMD EPYC), summing to 2.5 min.", "Our DFT code, r²SCAN+U+rVV10 relaxation, 6 runs (spin-polarised): from 6 s (12 atoms, 40 k-points, 2 steps) to 61 s (24 atoms, 140 k-points, 4 steps) on 16 vCPUs (AMD EPYC), summing to 3.1 min.", "Our DFT code, r²SCAN+U+rVV10 single point with band energies, 3 runs (12 atoms, 280 k-points, spin-polarised): from 16 s (bands at 27 k-points) to 28 s (bands at 197 k-points) on 16 vCPUs (AMD EPYC), summing to 64 s.", "Our DFT code, r²SCAN+U+rVV10 single point with density of states (12 atoms, 48 k-points, 384-point k-mesh for the density of states, spin-polarised): 14 s on 16 vCPUs (AMD EPYC).", "Our DFT code, r²SCAN+U+rVV10+SOC single point with density of states (12 atoms, 48 k-points, 384-point k-mesh for the density of states): 37 s on 16 vCPUs (AMD EPYC).", "Together these used 2.8 vCPU-hours."]}}